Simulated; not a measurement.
{"formula": "MoBr3Cl", "space_group": "C2/m", "property": "magnetic ground state among collinear orders", "method": {"name": "r²SCAN+U+rVV10 (U = 2.7 eV on Mo)", "program": "dft", "known_error": "On oxides and halides with a U in our tests, it told rightly whether a magnet has a net moment or is an antiferromagnet in 158 of 184, missed measured ordered moments by 0.3 μB on average, and gave an order to 10 of 11 that really have none. Its competing phases and elements may have used any of our builds. Put on one zero, their energies agreed within 0.13 meV per atom in nine of ten, but about one magnetic run in fifty ended in another state."}, "notes": ["The moments are spins alone, and a site's is that within a sphere whose radius is about 0.4 of its atom's shortest bond. That holds only a third to three quarters of a 4d or 5d ion's spin.", "A label such as Br2 counts that element's sites, in the structure's order.", "The polarisation is averaged over about 0.1 eV."], "caution": "Some of these results are doubtful; see the notes after them.", "values": {"magnetic_order": "ferromagnetic", "kind_of_order_is_decided_in_this_method": true, "net_moment_μB_per_formula_unit": 2.0, "magnetisation_T": 0.17, "site_moments_μB": {"Mo": 1.95, "Br2": -0.22}, "spin_polarisation_at_fermi_level_percent": 100, "whole_band_gap_of_the_insulating_spin_eV": 2.88, "list_of_orders": [{"order": "parallel spins", "energy_meV_per_magnetic_atom": 0}, {"order": "spins opposed in none of the Mo–Mo pairs at 3.62 Å, none at 3.75 Å and all at 5.94 Å", "energy_meV_per_magnetic_atom": 6.1}, {"order": "spins opposed in half of the Mo–Mo pairs at 3.62 Å, half at 3.75 Å and none at 5.94 Å", "energy_meV_per_magnetic_atom": 26}, {"order": "spins opposed in all of the Mo–Mo pairs at 3.62 Å, all at 3.75 Å and none at 5.94 Å", "energy_meV_per_magnetic_atom": 39}]}, "structure": {"cell": {"a": 11.885, "b": 7.369, "c": 8.99, "beta": 134.79}, "sites": [["Mo", "4g", 0, 0.2456, 0], ["Br", "4i", 0.2868, 0, 0.8352], ["Br", "8j", 0.0518, 0.2491, 0.3224], ["Cl", "4i", 0.1984, 0, 0.1543]], "relaxed_in": "r²SCAN+U+rVV10 (U = 2.7 eV on Mo)", "starting_structure": "a calculated one from the Open Quantum Materials Database"}, "ground_state": {"method": "r²SCAN+U+rVV10", "program": "dft", "energy_above_hull_meV_per_atom": 103}, "notes_on_the_results": {"notes": ["By their coarse meshes of k-points, the list's energies can be several meV off.", "This is the lowest state found from 17 collinear starts. The list's distances and energies, per Mo, are from rougher runs with fewer k-points, on the structure relaxed from parallel spins. With the two compared states relaxed and with the full k-points, the best other state lies 5.7 meV per Mo higher. The list leaves out further states, from +48 up.", "The electrons with a U may settle in several states, and this is the lowest that a search found in this cell. A run that starts from free atoms' orbitals, with high parallel spins, ends instead in another metallic state. That lies 11 meV per atom above the lowest state that a search of the orbitals finds, with both on a starting guess that a learned potential had relaxed and DFT hadn't.", "It is a half-metal, with its gap in the minority spin.", "A U works against bonds between atoms of Mo or W, and favours moments in their place. In our tests the U stretched the Mo–Mo pairs of four halides 0.6 to 0.7 Å beyond their measured lengths, which r²SCAN alone missed by 0.2 to 0.3. It stretched two other crystals' by 0.2, and left several as they were. In this crystal, atoms of Mo or W have moments, and their polyhedra share edges or faces. Not all such neighbours really bond. But if these do, their moments, their couplings and the gap may be false, and a form with shorter bonds may be more stable.", "The crystal comes out as a metal with its U, which suits insulators: a U favours moments, and an order of charges or orbitals that would open a gap can be missed."]}}